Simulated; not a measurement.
{"formula": "Pd2AuBi", "space_group": "P4/mmm", "property": "Mössbauer parameters", "of": {"nucleus": "197Au"}, "method": {"name": "r²SCAN", "program": "dft", "known_error": "Those of linear gold(I) were 11 to 38% too small, and those of square-planar gold(III) up to 1.9 mm/s off, most of all where the measured one is near zero."}, "notes": ["Spin–orbit coupling is left out, which can move the gradients at and beside Au and Bi. In our tests it moved some heavy elements' by next to nothing, and Bi's in Bi₂Se₃ by over half."], "caution": "The crystal's structure or ground state is in some doubt; see the notes after the results.", "values": {"sites": {"Au": {"isomer_shift_mm_per_s": null, "quadrupole_splitting_mm_per_s": 0.89, "Vzz_1e21_V_per_m2": 8.39, "asymmetry": 0, "Vzz_axis": "along c (towards a neighbouring Bi)"}}}, "structure": {"cell": {"a": 3.481, "c": 6.082}, "sites": [["Pd", "2g", 0, 0, 0.2386], ["Au", "1c", 0.5, 0.5, 0], ["Bi", "1d", 0.5, 0.5, 0.5]], "relaxed_in": "r²SCAN", "starting_structure": "a calculated one from the Alexandria database"}, "ground_state": {"method": "r²SCAN", "program": "dft", "energy_above_hull_meV_per_atom": 55, "magnetic_order": "none"}, "notes_on_the_results": {"notes": ["The parameters are for atoms at rest. Velocities are for the γ ray of 77.3 keV. The splitting has the sign of eQVzz, for the ground level's tabulated quadrupole moment Q of +547 mb (Stone, IAEA, INDC(NDS)-0833, 2021).", "At Au the isomer shift comes out as +0.83 mm/s.", "By Löwdin's projections in the DFT code, Au's d orbitals hold 9.75 electrons, and dxy + dx²−y² − (dxz + dyz)/2 − dz² is +0.03, with z along the axis of Vzz. These counts move charge from anions to cations, so they compare only between sites with like neighbours, and to about 0.03 electron. A positive imbalance makes Vzz more positive, but uneven p orbitals, which aren't counted, often outweigh it.", "The isomer shift is against a source in Pt, from the density at the nucleus by a straight line that is fitted to the measured shifts of 12 sites. It misses those by nearly a fifth of their range, so the shift isn't given as a value.", "The remaining notes are on the crystal's structure and ground state.", "Another structure of this formula, one from the Materials Project in space group Fm-3m, lies 30 meV per atom below the crystal."]}, "run_times": {"this_property": ["r²SCAN single point with electric field gradients (4 atoms, 13,312 k-points): 78 s on 4 vCPUs (Intel Xeon).", "r²SCAN single point with electric field gradients on a coarser k-mesh as a check (4 atoms, 5,202 k-points): 52 s on 4 vCPUs (Intel Xeon).", "r²SCAN single point (4 atoms, 2,800 k-points): 24 s on 4 vCPUs (Intel Xeon).", "Together these used 10 vCPU-minutes."]}}